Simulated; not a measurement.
{"formula": "In4Te3", "space_group": "Pnnm", "property": "relaxed structure and ground state", "method": {"name": "MS2", "program": "VASP 6.6.1", "in_general": "The crystal is relaxed with density functional theory in VASP, a plane-wave PAW code, using MS2, a meta-GGA functional, with spin. DFT starts from a learned potential's guess (PET-MAD or PET-OMat) where that lies near the starting structure, and from the starting structure too where the guess goes far. A few collinear magnetic orders are tried wherever a moment survives, and the relaxation keeps the starting symmetry unless such an order lowers it. All this is at 0 K, for perfectly ordered crystals, without zero-point energy, spin–orbit coupling, a Hubbard U or long-range dispersion forces. VASP gives the energies, forces and stresses, and our own optimiser moves the atoms and the cell, with the stress corrected for the finite cutoff. In our tests, runs on one structure settled in states up to 0.17 eV per atom apart, and volumes were up to 8% too small.", "caveats": ["Spin–orbit coupling, which is left out, may narrow or close this gap. In our tests on 257 tellurides, pooled over methods from PBE and r²SCAN to hybrids and G₀W₀, it took 0.2 eV off the gap in the median, and up to 0.6."]}, "structure": {"cell": {"a": 12.725, "b": 15.384, "c": 4.484}, "sites": [["In", "4g", 0.0252, 0.1825, 0], ["In", "4g", 0.103, 0.4276, 0], ["In", "4g", 0.1472, 0.032, 0], ["In", "4g", 0.1558, 0.7129, 0], ["Te", "4g", 0.3529, 0.4169, 0], ["Te", "4g", 0.3632, 0.0926, 0], ["Te", "4g", 0.3651, 0.7751, 0]], "relaxed_in": "MS2", "starting_structure": "a measured one from the Crystallography Open Database", "before_relaxation": {"space_group": "Pnnm", "cell": {"a": 12.756, "b": 15.63, "c": 4.441}, "sites": [["In", "4g", 0.0248, 0.1831, 0], ["In", "4g", 0.1019, 0.4276, 0], ["In", "4g", 0.1459, 0.036, 0], ["In", "4g", 0.1551, 0.7154, 0], ["Te", "4g", 0.3519, 0.4223, 0], ["Te", "4g", 0.3605, 0.0965, 0], ["Te", "4g", 0.3626, 0.7739, 0]]}}, "values": {"volume_Å3_per_atom": 31.35, "density_g_per_cm3": 6.37, "formation_energy_eV_per_atom": -0.246, "band_gap_eV": 0.14, "least_direct_gap_eV": 0.14, "magnetic_order": "none"}, "measured": ["Measured at an unlisted temperature: a = 12.756 Å, b = 15.630 Å and c = 4.441 Å (Hogg and Sutherland, Acta Crystallographica B 29, 2483, 1973; COD 2106339). The relaxed volume is 0.9% smaller. In the measured cell, the relaxed fractional coordinates put every atom within 0.09 Å of its measured place."], "notes_on_the_results": {"notes": ["Relaxed In₄Te₃: space group Pnnm, 28 atoms in the primitive cell, 31.35 Å³ per atom, 6.37 g/cm³", "Neighbours: In1 has 2 In at 2.79 and 2.81 Å and 4 Te (2 at 3.00 and 2 at 3.49 Å) [InTe₄, all to one side, with angles of 80, 91, 97 and 169°]. In2 has 7 Te at 3.18 to 3.80 Å and 1 In at 3.44 Å. In3 and In4 have 1 In at 2.79 to 2.81 Å and 3 Te at 2.83 to 2.92 Å [InTe₃, with angles of 100, 102, 103 and 107°]. Te1 has 5 In (2 at 2.86, 1 at 3.18 and 2 at 3.49 Å). Te2 has 7 In (3 at 2.90 to 2.92 and 4 at 3.41 to 3.80 Å). Te3 has 5 In (1 at 2.83, 2 at 3.00 and 2 at 3.27 Å).", "DFT ends in this structure both from the starting structure and from a learned potential's guess.", "Formation energy: −0.246 eV per atom, from tetragonal In (space group I4/mmm) and trigonal Te (space group P3_121).", "Magnetism: no moments survive from a start with parallel spins.", "Band gap (MS2): 0.14 eV, direct, at a point near k = (0.01, 0.09, 0). Spin–orbit coupling, which is left out, may narrow or close this gap. In our tests on 257 tellurides, pooled over methods from PBE and r²SCAN to hybrids and G₀W₀, it took 0.2 eV off the gap in the median, and up to 0.6. Here k is in the reciprocal axes of the conventional cell."]}, "run_times": {"this_calculation": ["The learned potential PET-MAD, first guess at the structure, which DFT may not use (28 atoms): 17 s on 4 vCPUs (AMD EPYC).", "VASP, MS2 single point, 2 runs (28 atoms, 6 k-points, spin-polarised, light settings): 26 to 27 min each on 4 vCPUs (AMD EPYC).", "The learned potential PET-OMat, finite-difference Hessian to precondition DFT's relaxation, 3 runs (28 atoms): 13 to 15 s each on 4 vCPUs (AMD EPYC), summing to 42 s.", "VASP, MS2 relaxation, 3 runs (28 atoms): from 21 min (6 k-points, 5 steps) to 63 min (12 k-points, 7 steps) on 16 vCPUs, summing to 1.8 h.", "VASP, MS2 single point with band energies (28 atoms, 24 k-points, bands at 172 k-points): 2.2 h on 16 vCPUs (Intel Xeon).", "Together these used 68 vCPU-hours."]}}